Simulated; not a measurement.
{"property": "core-level binding energies and their shifts (XPS)", "surface": "bare NiSi(010), in the setting Pnma, whose b is the shortest axis", "species": "Br (bromine atom), adsorbed whole. It is bonded to 1 Si of the surface.", "structure_from": "r²SCAN+rVV10 in our DFT code relaxed it, after a search with a learned potential. It's the lowest structure found in which the adsorbate stays whole, and its reactions, which may lead lower, weren't searched for. In that functional it lies at -3.41 eV from the clean slab and the free adsorbate.", "series": ["Core levels after adsorption of single atoms on bare NiSi(010), in the setting Pnma, whose b is the shortest axis, changing the element", "Core levels after adsorption of Br on bare silicides and aluminides, changing the compound"], "slab": "The slab was cut from the bulk crystal, with 5 atomic layers. The lowest 2 are held at the bulk's places. Here its cell has 40 Ni, 40 Si and Br in all, on 1.13 nm², which makes 0.89 of the added species per nm². This five-layer slab takes a (1×2) distortion of up to 0.5 Å, which is calculated and not a measured one, and an adsorbate can change it. The clean face is metastable, as a rearranged form of a slab of 80 atoms lies about 0.1 eV lower in r²SCAN+rVV10.", "definition": "A binding energy is the energy that takes one electron out of that atom's core shell, with the other electrons relaxed and the nuclei held, as in the main line of an X-ray photoelectron spectrum (XPS). It counts from the Fermi level. For a shift from a gas, the clean face's work function is added. A shift is this line less the other, so that a positive one is a higher binding energy. Its initial-state part is the change in the depth of the shell's Kohn–Sham level without a hole, and its final-state part is the rest, which is negative where the hole is better screened. Satellites, multiplets and vibrations are left out.", "method": "Plane-wave PAW DFT in VASP 6.6.1, in r²SCAN, RPBE and PBEsol, all on that one structure, with a cutoff of 450 eV, real-space projectors, Gaussian smearing of 0.15 eV, a shifted 3×3 mesh, and the Coulomb kernel cut off across the vacuum. The PAW files are Ni, Si_GW and Br_GW. Each energy is the difference of two self-consistent total energies, with and without the hole (ΔSCF). The hole is spherical and has no spin, and the rest of the core is frozen. The runs have no spin. The electron goes to the Fermi level. Our own classical correction, for a charge and its mirror image with the calculated dipole, takes out the repulsion of the hole's periodic images. Charges are Bader's, from critic2, and count the hole's own. They're only a rough guide to a shift, since a hole makes its atom's basin swell, and the border between two atoms of one element moves easily. So a species' gain of Bader electrons overstates what the hole draws from the slab, most of all where its atom is bonded to the surface. A bond here is a distance within about 0.4 Å of the sum of two covalent radii.", "scale": "The calculation gives only differences, so each functional is made to match one measured line of each element, which no shift depends on: Br 3d5/2 at 77.36 eV in HBr gas (as given by Beach, 1985); Si 2p3/2 at 107.1 eV in SiH4 gas (our estimate from the 107.3 eV that Ozaki et al., 2016 give for Si 2p, which we take for the doublet's centre); Ni 2p3/2 at 852.8 eV from the Fermi level in NiAl (as given by Hsu et al., 1988).", "known_errors": "Our lab check was on faces of metals, clean and with atoms or small molecules. r²SCAN missed 19 measured shifts of the substrate's own top atoms by 0.07 eV on average, or 20% of their mean size (RPBE by 0.06 eV and PBEsol by 0.06 eV), and by 0.1 at most, and had the right sign in 15 of the 15 of 0.2 eV or more. It missed 34 binding energies by 0.20 eV on average, or 0.05% (RPBE by 0.26 eV and PBEsol by 0.27 eV), and by 0.7 at most. In a change of those from one species or surface to another it missed by 0.29 eV, or 23% of the changes' mean size. That met our own marks. It had no case like this one, with such a species on this sort of substrate, so these values' errors may be larger. The scale of Ni is set in a metallic crystal, and carries over to other materials less well. On such scales r²SCAN's binding energies of gases were off from measurements by -0.1 to +0.1 eV for Sn, -1.2 to -0.3 eV for Ti, -1.1 to -0.3 eV for Cr, +0.3 to +0.4 eV for Fe and +0.2 to +0.9 eV for Co (at most 0.3%), and no other element was tested. A distance between such a line and another element's has that error too, and shifts between like compounds should be surer. On the molecules by which we chose the PAW files, r²SCAN's shifts differed on average from those of all-electron PySCF, whose whole core relaxes, by 0.08 eV for Br (3%; 4 molecules; 0.01 eV in the final-state part alone), 0.18 eV for Si (7%; 6 molecules; 0.11 eV in the final-state part alone) and 0.08 eV for Ni (8%; 3 molecules; 0.23 eV in the final-state part alone). In tests on Al, Cu or Ru, a line moved by 0.02 eV on average and 0.07 at most with the holes twice as far apart, at the same coverage (6 holes, in PBEsol); by 0.01 eV on average and 0.02 at most with a finer k-mesh (6 holes, in PBEsol); by 0.04 eV on average and 0.14 at most with a cutoff of 600 eV and exact projectors (6 holes, in r²SCAN). At the top of a tall species the holes' distance moved one by 0.11 eV. No thicker slab of a metal was tested. No shift of a surface species from a free molecule was checked against measurements, and such a one also has the error of the face's vacuum level. The lines are for this coverage, and include the field of the species in the other cells. In three PBEsol tests outside metals, a quarter of the coverage moved a line by 0.14 to 0.37 eV, or 14 to 27% of the species' change to the vacuum level. A line also depends on its structure: bonds 0.02 Å shorter moved one molecule's Hf 4f by 0.22 eV.", "substrate": {"about": "Its own lines are of a hole in a supercell of 96 atoms of the bulk crystal, at the slab's calculated lattice. The scales' crystals have lattices of their own, so even a pure metal's line can differ a little from the one that sets its scale.", "binding_energy_eV": {"Ni 2p3/2": {"r²SCAN": 853.74, "RPBE": 853.68, "PBEsol": 853.66}, "Si 2p3/2": {"r²SCAN": 99.57, "RPBE": 99.68, "PBEsol": 99.77}}, "clean_face's_work_function_eV": {"r²SCAN": 4.72, "RPBE": 4.54, "PBEsol": 4.73}, "work_function_with_the_species_in_r²SCAN_eV": 4.91}, "lines": [{"line": "Br 3d5/2", "atom": "Br1", "which_is": "Br, bonded to Si of the surface", "atoms_like_it_with_itself": 1, "bond_lengths_ang": {"surface Si": [2.27]}, "height_over_the_clean_face's_outermost_heavy_atom_ang": 2.2, "binding_energy_eV": {"r²SCAN": 68.84, "RPBE": 68.89, "PBEsol": 68.87}, "shifts": [{"from": "free HBr's Br bonded to H", "eV": {"r²SCAN": -3.8, "RPBE": -3.93, "PBEsol": -3.76}, "initial-state_part_in_r²SCAN_eV": -0.29, "final-state_part_in_r²SCAN_eV": -3.51}], "in_r²SCAN": {"bader_charge_without_and_with_the_hole_e": [-0.68, -0.04], "species'_gain_of_bader_electrons_with_the_hole": 0.37, "correction_for_the_hole's_images_already_included_eV": -0.03}}, {"line": "Si 2p3/2", "atom": "Si2", "which_is": "surface Si bonded to 4 Ni and Si, and to Br of the species", "atoms_like_it_with_itself": 1, "bond_lengths_ang": {"Ni": [2.26, 2.37, 2.42, 2.43], "Si": [2.48], "species Br": [2.27]}, "height_over_the_clean_face's_outermost_heavy_atom_ang": 0.1, "binding_energy_eV": {"r²SCAN": 99.78, "RPBE": 99.84, "PBEsol": 99.95}, "shifts": [{"from": "the substrate's own line", "eV": {"r²SCAN": 0.21, "RPBE": 0.16, "PBEsol": 0.19}, "initial-state_part_in_r²SCAN_eV": 0.16, "final-state_part_in_r²SCAN_eV": 0.05}], "in_r²SCAN": {"bader_charge_without_and_with_the_hole_e": [0.78, -0.08], "correction_for_the_hole's_images_already_included_eV": 0.0}}], "agreement_of_the_functionals": {"shifts_whose_sign_they_agree_on": 2, "shifts_whose_sign_they_disagree_on": 0, "their_mean_span": "0.11 eV, or 6% of the shifts' mean size"}, "clean_face's_top_atoms'_binding_energies_in_r²SCAN_eV": ["Si bonded to 4 Ni and Si, 0.0 Å deep: 98.99", "Si bonded to 5 Ni, 0.0 Å deep: 99.49", "Si bonded to 6 Ni and Si, 1.7 Å deep: 99.35"], "structure": {"about": "In Å, with z along the outward normal. The atoms with lines are numbered, and the rest of the species and the slab's nearest atoms follow.", "cell_ang": [[10.179, 0.0, 0.0], [0.0, 11.095, 0.0], [0.0, 0.0, 19.0]], "atoms": ["Br1 0.00 0.00 0.00", "Si2 -0.40 0.72 -2.11", "Ni -2.09 2.21 -2.24", "Ni -1.97 -0.31 -3.57", "Ni 0.47 2.97 -2.33", "Ni 0.56 -0.90 -3.65", "Si 1.46 1.31 -3.63", "Si -1.10 3.19 -3.93", "Si -0.37 0.23 -5.43", "Si -3.58 1.32 -3.67"]}, "run_times": ["the ground state of a slab in VASP, in PBEsol and then RPBE and then r²SCAN (81 atoms): 1,242 s on 16 vCPUs (AMD EPYC).", "a core hole of a slab in VASP, in PBEsol and then RPBE and then r²SCAN, 2 runs (81 atoms): 1,349 to 1,420 s each on 16 vCPUs (AMD EPYC)."]}